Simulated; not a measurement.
{"formula": "BaMoO3", "space_group": "Cm", "property": "electric field gradients and quadrupole couplings", "method": {"name": "r²SCAN+U (U = 2.7 eV on Mo)", "program": "dft", "known_error": "In our tests on 74 crystals, none a known magnet or with a U, 83 quadrupole couplings lay typically 10% from the measured ones, but small ones can be far off, and in four salts with nearly degenerate d orbitals Fe's Mössbauer splittings were mostly 1.6 to 3 times too large."}, "notes": ["The gradients are for atoms at rest. Vzz is the tensor's principal value of largest size. A coupling is the size of eQVzz/h, for the isotope's tabulated quadrupole moment Q (Stone, IAEA, INDC(NDS)-0833, 2021). A site's number counts its element's sites in the structure's order.", "The gradients are those of the magnetic state, whose order, uneven filling of the orbitals or slight distortion can give a site a gradient or an asymmetry that the structure's symmetry forbids. Where it makes a site's atoms differ, the largest is given. An NQR line leaves out the hyperfine field of that order, which would split it.", "The remaining notes are on the crystal's structure and ground state.", "The gap in r²SCAN+U may be too narrow, but a U on Mo or W can also open a gap in a crystal that is really a metal.", "r²SCAN+U can choose the wrong magnetic order, or give one to a crystal that really has none.", "With a U, an order of the d orbitals can distort a crystal far more than it really does."], "caution": "Some of these results are doubtful; see the notes after them.", "values": {"sites": {"Ba1": {"Vzz_1e21_V_per_m2": 1.51, "asymmetry": 0.78, "isotope": "137Ba", "quadrupole_coupling_size_MHz": 8.62, "highest_NQR_line_MHz": 4.73}, "Ba2": {"Vzz_1e21_V_per_m2": -3.06, "asymmetry": 0.41, "isotope": "137Ba", "quadrupole_coupling_size_MHz": 17.5, "highest_NQR_line_MHz": 8.99}, "Ba3": {"Vzz_1e21_V_per_m2": 3.29, "asymmetry": 0.45, "isotope": "137Ba", "quadrupole_coupling_size_MHz": 18.8, "highest_NQR_line_MHz": 9.71}, "Mo1": {"Vzz_1e21_V_per_m2": -11.0, "asymmetry": 0.89, "isotope": "95Mo", "quadrupole_coupling_size_MHz": 5.85, "highest_NQR_line_MHz": 1.58}, "Mo2": {"Vzz_1e21_V_per_m2": -15.1, "asymmetry": 0.74, "isotope": "95Mo", "quadrupole_coupling_size_MHz": 8.04, "highest_NQR_line_MHz": 2.22}, "Mo3": {"Vzz_1e21_V_per_m2": -8.58, "asymmetry": 0.48, "isotope": "95Mo", "quadrupole_coupling_size_MHz": 4.56, "highest_NQR_line_MHz": 1.32}, "O1": {"Vzz_1e21_V_per_m2": -1.76, "asymmetry": 0.46, "Vzz_axis": "along b", "isotope": "17O", "quadrupole_coupling_size_MHz": 1.09, "highest_NQR_line_MHz": 0.315}, "O2": {"Vzz_1e21_V_per_m2": -3.64, "asymmetry": 0.96, "Vzz_axis": "at 82° to its shortest bond (to Mo)", "isotope": "17O", "quadrupole_coupling_size_MHz": 2.25, "highest_NQR_line_MHz": 0.6}, "O3": {"Vzz_1e21_V_per_m2": -4.3, "asymmetry": 0.29, "Vzz_axis": "along b", "isotope": "17O", "quadrupole_coupling_size_MHz": 2.66, "highest_NQR_line_MHz": 0.785}, "O4": {"Vzz_1e21_V_per_m2": -2.02, "asymmetry": 0.3, "Vzz_axis": "along a", "isotope": "17O", "quadrupole_coupling_size_MHz": 1.25, "highest_NQR_line_MHz": 0.368}, "O5": {"Vzz_1e21_V_per_m2": -1.55, "asymmetry": 0.88, "Vzz_axis": "at 86° to its shortest bond (to Mo)", "isotope": "17O", "quadrupole_coupling_size_MHz": 0.962, "highest_NQR_line_MHz": 0.26}, "O6": {"Vzz_1e21_V_per_m2": -3.46, "asymmetry": 1.0, "isotope": "17O", "quadrupole_coupling_size_MHz": 2.14, "highest_NQR_line_MHz": 0.567}}}, "structure": {"cell": {"a": 10.257, "b": 5.889, "c": 8.019, "beta": 115.58}, "sites": [["Ba", "2a", 0, 0, 0], ["Ba", "2a", 0.2111, 0, 0.6348], ["Ba", "2a", 0.429, 0, 0.2773], ["Mo", "2a", 0.592, 0, 0.7829], ["Mo", "2a", 0.7151, 0, 0.1356], ["Mo", "2a", 0.8324, 0, 0.4936], ["O", "2a", 0.4947, 0, 0.9573], ["O", "2a", 0.7038, 0, 0.6361], ["O", "2a", 0.9329, 0, 0.3142], ["O", "4b", 0.1905, 0.2698, 0.3091], ["O", "4b", 0.234, 0.2636, 0.9662], ["O", "4b", 0.4606, 0.2539, 0.6392]], "relaxed_in": "r²SCAN+U (U = 2.7 eV on Mo)", "starting_structure": "a calculated one from the Open Quantum Materials Database"}, "ground_state": {"method": "r²SCAN+U", "program": "dft", "energy_above_hull_meV_per_atom": 107, "magnetic_order": "antiferromagnetic"}, "notes_on_the_results": {"notes": ["By Löwdin's projections, O2's p orbital along the axis of Vzz holds 1.72 electrons, and the two across it 1.63 each on average; O3's p orbital along the axis of Vzz holds 1.73 electrons, and the two across it 1.62 each on average; O6's p orbital along the axis of Vzz holds 1.71 electrons, and the two across it 1.62 each on average. These counts move charge from anions to cations, so they compare only between sites with like neighbours, and to about 0.03 electron. In our tests an imbalance of under 0.2 electron followed the gradient poorly.", "Where the asymmetry is near 1, Vzz's sign and axis say little.", "The remaining notes are on the crystal's structure and ground state.", "The crystal's relaxation began in space group R-3m with 15 atoms in the primitive cell, and didn't keep that symmetry.", "The crystal lies 107 meV per atom above another structure of this formula, one built by analogy with a form of SrMoO₃, in space group P4/mmm.", "Another structure of this formula, one from the Materials Project in space group P4/mmm, lies 87 meV per atom below the crystal.", "The electrons with a U may settle in several states, and this is the lowest that a search found in this cell.", "A U works against bonds between atoms of Mo or W, and favours moments in their place: in our tests with r²SCAN, it removed the pairs of MoO₂'s measured structure, and took the real La₂Mo₂O₇ from 9 to 67 meV per atom above the hull. This crystal has such bonds, so its energy above the hull is probably too high. Here such atoms have moments and lie near enough to bond, so those moments, the structure and any gap may be false."]}, "run_times": {"this_property": ["r²SCAN+U single point with electric field gradients (30 atoms, 108 k-points, spin-polarised): 1.9 min on 16 vCPUs (AMD EPYC).", "r²SCAN+U single point (30 atoms, 108 k-points, spin-polarised): 2.1 min on 16 vCPUs (AMD EPYC).", "Together these used 65 vCPU-minutes."]}}